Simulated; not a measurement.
{"formula": "Mg6Ag5Ge", "space_group": "P2/m", "property": "orbital make-up of the electronic states", "method": {"name": "r²SCAN, with Löwdin's projections of the states", "program": "our DFT code", "known_error": "In our tests on 61 crystals, our DFT code and VASP agreed within 0.05 eV on a centre and 1 point on a share nine times in ten, but another choice of orbitals often changes a share by 10 to 60% of itself, and typically moves a centre by 0.1 eV, or by 0.3 for an early metal's d and 0.7 for a metal's p."}, "notes": ["Our DFT code projects the states on free atoms' orbitals, made orthogonal by Löwdin's method, and our own script averages over energy, so counts and shares are approximate.", "A shell's centre is the mean energy of the middle 80% of its filled states, over all its element's atoms, and its marks are the means around their 10% and 90% points. Its count includes its share of the bonds, so a formally empty shell has one too.", "Energies are from the Fermi level, and states are counted down to −12 eV, or −17 for Ge 4s and Ge 4p. A shell may have gaps between its marks, so its centre is a mean and needn't be a level. Weight in a distant band can pull a mark far out, and the centre too.", "Densities of states are of both spins, and are converged to about 5%, except beside narrow peaks and in dips. Those at the Fermi level are averaged over about 0.1 eV, so beside a steep edge they take in its tail."], "caution": "Some of these results are doubtful; see the notes after them.", "structure": {"cell": {"a": 4.628, "b": 6.752, "c": 7.321, "beta": 107.65}, "sites": [["Mg", "2i", 0, 0.251, 0], ["Mg", "4o", 0.3326, 0.2462, 0.6658], ["Ag", "1d", 0.5, 0, 0], ["Ag", "2m", 0.1632, 0, 0.3263], ["Ag", "2n", 0.173, 0.5, 0.3448], ["Ge", "1e", 0.5, 0.5, 0]], "relaxed_in": "r²SCAN", "starting_structure": "a calculated one from the Alexandria database"}, "values": {"filled_shells": {"Ag 4d": {"electrons_per_atom": 9.9, "centre_eV": -5.48, "lower_mark_eV": -6.1, "upper_mark_eV": -4.8}, "Ge 4s": {"electrons_per_atom": 1.8, "centre_eV": -8.53, "lower_mark_eV": -9.9, "upper_mark_eV": -3.2}, "Ge 4p": {"electrons_per_atom": 4.1, "centre_eV": -2.98, "lower_mark_eV": -6.0, "upper_mark_eV": -0.9}}, "states_at_the_fermi_level_per_eV_per_atom": 0.31, "mean_states_per_eV_per_atom_in_ranges_from_the_fermi_level": {"−1.5 to 0 eV": 0.27, "−0.3 to 0 eV": 0.29, "0 to 0.3 eV": 0.29, "0 to 1.5 eV": 0.27}, "shares_at_the_fermi_level_percent": {"Ge 4p": 13, "Ag 4d": 4, "Ge 4s": 1, "the rest": 82}, "states_at_the_fermi_level_per_eV_per_atom_of_its_element": {"Ag 4d": 0.028, "Ge 4s": 0.054, "Ge 4p": 0.48}}, "ground_state": {"method": "r²SCAN", "program": "our DFT code", "energy_above_hull_meV_per_atom": 50, "magnetic_order": "none"}, "notes_on_the_results": {"notes": ["Within 1.5 eV of the Fermi level the density of states, per eV and atom and averaged over about 0.1 eV, is highest (0.32) at +0.50 eV. Within 1.5 eV of the Fermi level it is lowest (0.22) at +1.20 eV.", "The rest of the states lies in shells that aren't named, such as most elements' outer s, or in no orbital, as between the atoms. At the Fermi level it is so large that the named shells are a poor description. Most metals' empty p shells aren't projected on, so their neighbours' counts and shares take in part of that weight."]}, "run_times": {"this_property": ["Our DFT code, r²SCAN single point with density of states (12 atoms, 240 k-points, 1,500-point k-mesh for the density of states): 57 s on 16 vCPUs (AMD EPYC)."]}}